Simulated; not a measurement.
{"formula": "ZrTi4N", "space_group": "C2/c", "property": "surface energy and work function", "of": {"face": "(1 0 0)", "terminations": ["Zr, with Ti at 1.34 Å beneath it as cut", "Ti, with Ti at 1.37 Å and N at 1.89 Å beneath it as cut"]}, "method": {"name": "r²SCAN on a slab", "program": "dft", "known_error": "In our r²SCAN tests, work functions were 0.2 eV too low on average and up to 0.7 (37 faces of 16 crystals), and five elements' mean surface energies within 21% of measurement; compounds' are untested."}, "notes": ["The surface stress is rough: in our test on one face of a metal, it went from 0.8 to 1.9 N/m with the mesh and the thickness.", "The cut breaks 33.6 Zr–Ti (2.95 to 3.15 Å) and 13.4 Ti–Ti (3.03 to 3.16 Å) bonds per nm², for the two new faces together.", "The slab's two sides differ, so its energy and stress are their means, and any pair of numbers is in the order of the terminations.", "The slab is bare and stoichiometric. A learned potential (PET-OMat) chose its cut and starting positions, from which r²SCAN relaxed it, with its middle held. A reconstruction may have been missed, and no other thickness was tried."], "structure": {"cell": {"a": 13.365, "b": 5.224, "c": 5.7, "beta": 105.36}, "sites": [["Zr", "4e", 0, 0.1026, 0.25], ["Ti", "8f", 0.1036, 0.4129, 0.9403], ["Ti", "8f", 0.2098, 0.0725, 0.6631], ["N", "4c", 0.25, 0.25, 0]], "relaxed_in": "r²SCAN", "starting_structure": "a calculated one from the Alexandria database", "slab": {"atoms": 24, "thickness_A": 12.9, "surface_cell": {"a": 5.22, "b": 5.7, "gamma": 90.0}}}, "values": {"mean_surface_energy_J_per_m2": 2.03, "work_function_eV": [3.38, 3.53], "mean_tensile_surface_stress_averaged_over_directions_N_per_m": 1.7, "outer_atoms_move_out_from_slab_middle_A": [{"Zr": -0.18}, {"Ti": -0.17}]}, "ground_state": {"method": "r²SCAN", "program": "dft", "energy_above_hull_meV_per_atom": 54, "magnetic_order": "none"}, "notes_on_the_results": {"notes": ["Another cut of this face gives 2.12 J/m²."]}, "run_times": {"this_property": ["The learned potential PET-OMat, first guess at the structure, which DFT may not use (12 atoms): 9 s on 4 vCPUs (AMD EPYC).", "The learned potential PET-OMat, screening and relaxations of candidate slabs, 3 runs (at most 112 atoms): from 66 s (1 face) to 5.8 min (16 faces) on 16 vCPUs (AMD EPYC), summing to 8.1 min.", "r²SCAN relaxation in a fixed cell (24 atoms, 49 k-points, cell with vacuum, 9 steps): 4.0 min on 4 vCPUs (Intel Xeon).", "r²SCAN relaxation in a fixed cell, 2 runs (48 atoms, cell with vacuum): 53 s (28 k-points, 7 steps) and 1.7 min (21 k-points, 8 steps) on 16 vCPUs (AMD EPYC).", "r²SCAN single point, 2 runs: 3 s (12 atoms, 1,210 k-points) and 4 s (24 atoms, 110 k-points, cell with vacuum) on one H100 GPU.", "r²SCAN single point, 2 runs (48 atoms, cell with vacuum): 4.7 min (55 k-points) and 5.4 min (60 k-points) on 4 vCPUs.", "r²SCAN single point, 2 runs (24 atoms, 660 k-points): 52 s to 2.0 min each on 16 vCPUs.", "r²SCAN relaxation in a fixed cell, 3 runs (cell with vacuum): from 76 s (24 atoms, 42 k-points, 6 steps) to 3.5 min (72 atoms, 21 k-points, 7 steps) on 16 vCPUs (AMD EPYC), summing to 7.3 min.", "r²SCAN single point, 6 runs: from 40 s (12 atoms, 1,078 k-points) to 2.2 min (72 atoms, 44 k-points, cell with vacuum) on 16 vCPUs (AMD EPYC), summing to 7.0 min.", "Together these used 8.4 vCPU-hours and 8 s of an H100.", "These runs were for 6 cuts of its faces together."]}}